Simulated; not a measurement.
{"material": "amorphous Sc₂O₃", "defect": "Y in place of Sc", "method": "These results are calculated by density functional theory, in the hybrid HSE06 unless a key names another functional. The film is modelled by 6 periodic cells, with no surface, which were chosen from 11 for a low energy and a wide gap. First the learned potential PET-MAD-S 1.6 quenched them from the melt at about 300 K/ps, with springs to keep hot anions from pairing. r²SCAN then aged each by keeping whichever of over 100 local disturbances lowered it, and r²SCAN+rVV10 relaxed it to zero stress. Plain r²SCAN then relaxed its atoms once more. Each site is a random Sc atom of a cell. The film only relaxes about the defect, and isn't melted or annealed with it, so an impurity that was there during growth may be bonded otherwise. Our plane-wave PAW DFT code relaxed each charge at fixed volume and spin, first in r²SCAN (500 eV) from distorted starts and from the neighbouring charges' structures, and then in HSE06 (450 eV) from the best of those, at Γ. Spin–orbit coupling and zero-point motion are left out. Charged cells have Kumagai and Oba's correction, and vertical levels that of Gake et al., both in our own code, with the film's dielectric constants from perturbation theory in r²SCAN, at Γ in one to three of its cells.", "known_error": "In our tests, mostly on vacancies, H and main-group guests in oxides and nitrides, a site's thermodynamic level in HSE06 moved by 0.05 eV in VASP at the same structures (root mean square), by 0.2 in a cell four times as large, and by 0.2 with 60% more starts, which moved a mean of six sites by 0.1. Most hardly moved, and a few by 1 eV or more. Those starts moved HSE06's vertical levels by 0.4 eV, and formation energies in both HSE06 and r²SCAN by 0.2, apart from two sites in Si₃N₄. Where we compared them, HSE06's gaps of such cells lay from about 1.5 eV under measured ones (SiO₂ and AlN) to about 1 over (Nb₂O₅), so whether a level near an edge is in a real film's gap isn't settled.", "check_against_measurements": "In HSE06, eleven vertical levels in amorphous oxides were 0.9 eV from measured absorption, photoemission and detrapping energies (root mean square), which misses our bar of 0.6, though an absorption also has the attraction that these leave out. The error in a change was 1.2 eV, against 2.1 for predicting none. HSE06's thermodynamic levels in two silicate glasses failed against redox potentials in melts: under 80% of pairs were in order, and changes were worse than predicting none. A melt compensates each charge and these cells don't, and the errors follow the defect's charge, by about 1 eV for each unit.", "definitions": "A level is the Fermi level at which two relaxed charges are equal in energy, whatever barrier lies between them. A vertical level keeps the atoms of its first charge, and has no attraction between electron and hole. Each method's edges are its own highest filled and lowest empty levels of the same cell with nothing added. They can be tail states, and they and the film's own traps can lie on the miscoordinated atoms that a fast quench leaves. U is the level at which a charge gains an electron less that at which it loses one. It is given only at sites where every carrier is on or beside the defect, and the spin on the Y changes in both steps with no bond between anions made or broken, so its mean needn't be the difference of the mean levels. A carrier counts as spread if under about half of it lies in a sphere of 15 atoms' volume. So small a cell can't hold a shallow, hydrogen-like state. A state with no unpaired electron is spin-restricted. Each method has its own state of each charge, which is the lowest that it found, except that one with a spread carrier has to be 0.7 eV lower to count, and one with a carrier trapped elsewhere 0.5 eV. Charges that weren't tried can be lower, as the film itself can trap further carriers. A bond is any contact within 0.45 Å of the covalent radii's sum that no third atom bridges at over 80°. Formation energies have the Fermi level at the method's own valence edge, and exchange atoms with hcp Y and hcp Sc. They leave out what the glass itself gained, where undoing the defect shows a gain. If the Y held all the change, its formal valence would be the charge plus 3. An atom's spin or share is that in its Voronoi cell.", "charges_tried": ["+1", "0", "−1"], "site": "3 of 6", "place_angstrom": [7.74, 6.69, 6.81], "bonds_of_the_Sc_that_was_there_in_r2scan": "O at 2.02, O at 2.06, O at 2.12, O at 2.13, O at 2.14, O at 2.28 Å", "the_host_cells_atoms_by_number_of_bonds_in_r2scan": {"O": {"3": 7, "4": 50, "5": 6}, "Sc": {"5": 7, "6": 29, "7": 6}}, "structure_before_relaxing_made_from_the_r2scan_host": {"lattice_angstrom": [[10.972, 0.239, -0.041], [0.236, 10.695, 0.01], [-0.048, 0.009, 10.808]], "positions_angstrom": {"O1": [4.18, 3.76, 8.28], "O2": [5.96, 6.38, 5.42], "O3": [0.23, 6.99, 4.33], "O4": [0.62, 2.57, 6.99], "O5": [9.85, 4.39, 8.11], "O6": [0.27, 7.98, 7.55], "O7": [0.22, 4.17, 4.36], "O8": [7.71, 6.17, 3.17], "O9": [1.71, 3.65, 9.35], "O10": [9.76, 1.34, 1.84], "O11": [8.09, -0.69, 7.94], "O12": [7.61, 0.47, 4.57], "O13": [7.88, 9.4, 2.67], "O14": [1.5, 1.31, 2.19], "O15": [1.94, 10.64, 6.9], "O16": [4.22, 0.92, 4.02], "O17": [9.3, 4.05, 2.15], "O18": [-0.25, 9.26, 2.39], "O19": [7.07, 4.14, 0.46], "O20": [6.58, 1.28, 6.84], "O21": [6.93, 5.18, 7.94], "O22": [2.82, 6.62, 3.83], "O23": [0.93, 1.33, 10.35], "O24": [1.37, 5.54, 7.01], "O25": [4.03, 7.01, 0.28], "O26": [11.72, 9.63, -0.66], "O27": [4.0, 6.42, 8.24], "O28": [6.54, 8.11, 7.61], "O29": [1.69, 6.77, 1.56], "O30": [8.19, 8.28, 5.46], "O31": [10.54, 9.99, 5.22], "O32": [5.22, 7.27, 2.76], "O33": [5.82, 3.65, 5.78], "O34": [2.28, 9.43, 1.46], "O35": [6.67, 1.41, 1.3], "O36": [9.64, 6.09, 6.08], "O37": [5.17, 10.01, 1.73], "O38": [3.79, 4.3, 0.58], "O39": [10.69, 11.37, 8.3], "O40": [10.3, 1.82, 4.45], "O41": [3.21, 4.38, 5.56], "O42": [4.7, 4.45, 3.07], "O43": [3.5, 8.24, 6.4], "O44": [3.96, 1.74, 12.04], "O45": [5.71, 9.26, 9.97], "O46": [1.3, 6.37, 9.72], "O47": [8.92, 2.56, 9.82], "O48": [8.96, 7.36, 8.43], "O49": [3.56, 0.89, 9.41], "O50": [3.49, 1.9, 6.35], "O51": [9.5, 5.49, 10.38], "O52": [1.06, 3.85, 1.47], "O53": [8.34, 4.19, 4.85], "O54": [7.43, 7.45, 0.47], "O55": [6.28, 1.52, 9.4], "O56": [2.64, -1.31, 4.02], "O57": [9.92, 6.72, 1.88], "O58": [9.0, 9.52, 10.46], "O59": [2.86, 8.79, 9.02], "O60": [5.72, 9.3, 4.69], "O61": [5.0, 10.31, 7.2], "O62": [8.97, 2.26, 6.78], "O63": [6.28, 2.6, 3.51], "Sc64": [11.25, 5.75, 11.49], "Sc65": [3.24, 5.11, 9.64], "Sc66": [3.38, 10.79, 2.51], "Sc67": [5.12, 5.11, 7.04], "Sc68": [10.87, 2.71, 8.92], "Sc69": [2.15, 8.03, 10.79], "Sc70": [1.43, 8.18, 3.07], "Sc71": [5.54, 8.17, 0.94], "Sc72": [7.47, 2.34, 5.36], "Sc73": [6.38, 11.13, 3.12], "Sc74": [3.35, -0.17, 5.74], "Sc75": [2.03, 10.66, 8.92], "Sc76": [9.13, 8.59, 1.39], "Sc77": [4.24, 7.82, 4.6], "Sc78": [8.17, 4.42, 9.31], "Sc79": [-0.04, 2.64, 2.84], "Sc80": [10.2, 9.48, 8.8], "Sc81": [10.64, 6.22, 8.31], "Sc82": [-0.76, 7.9, 5.8], "Sc83": [5.21, 0.51, -0.06], "Sc84": [6.48, 4.84, 4.14], "Sc85": [7.56, 8.52, 9.39], "Sc86": [4.33, 2.88, 4.68], "Sc87": [2.22, 7.37, 7.64], "Sc88": [1.61, 5.48, 4.97], "Sc89": [9.98, 3.91, 6.11], "Sc90": [9.64, 5.66, 3.78], "Sc91": [8.02, 1.26, 8.33], "Sc92": [9.41, 0.14, 3.63], "Sc93": [11.11, 11.64, 6.27], "Sc94": [8.35, 2.48, 0.98], "Sc95": [6.69, -0.76, 6.32], "Sc96": [8.23, 5.66, 1.2], "Sc97": [5.38, 3.2, 1.54], "Sc98": [2.4, 3.46, 7.21], "Sc99": [3.68, 5.93, 2.04], "Sc100": [4.72, 8.59, 8.21], "Sc101": [2.25, 2.61, 11.27], "Sc102": [7.01, 8.0, 3.85], "Sc103": [4.85, 1.64, 7.94], "Sc104": [0.61, 10.67, 1.03], "Y105": [7.74, 6.69, 6.81]}}, "gap_in_hse06_ev": 5.31, "gap_in_r2scan_ev": 3.99, "levels": [{"charges": "+1/0", "above_valence_edge_in_hse06_ev": 0.97, "below_conduction_edge_in_hse06_ev": 4.34, "above_valence_edge_in_r2scan_ev": 0.3, "notes_on_hse06": ["Here a carrier lies mainly on the film's atoms beyond the defect's first neighbours at charge +1, in a trap that the film has anyway or that the defect made."]}, {"charges": "0/−1", "above_valence_edge_in_hse06_ev": 4.76, "below_conduction_edge_in_hse06_ev": 0.55, "above_valence_edge_in_r2scan_ev": 3.81, "notes_on_hse06": ["Here a carrier lies mainly on the film's atoms beyond the defect's first neighbours at charge −1, in a trap that the film has anyway or that the defect made."]}], "states_in_hse06": [{"charge": "+1", "unpaired_electrons": 1, "carriers": "some trapped elsewhere in the film", "lowest_of_the_charges_tried_at_fermi_levels": "below 0.97 eV", "formation_energy_in_r2scan_ev": -0.09, "correction_included_in_hse06_ev": 0.15, "bonds_of_the_added_Y": "O at 2.19, O at 2.19, O at 2.22, O at 2.27, O at 2.31, O at 2.37, O at 2.85 Å", "atoms_with_most_spin": [{"atom": "O63", "spin": 0.56, "from_the_added_atom_angstrom": 5.4, "bonds": "Sc at 2.21, Sc at 2.31, Sc at 2.43, Sc at 2.45, Sc at 2.76 Å"}, {"atom": "O35", "spin": 0.4, "from_the_added_atom_angstrom": 7.4, "bonds": "Sc at 2.04, Sc at 2.16, Sc at 2.23, Sc at 2.42 Å"}], "other_minima": [{"uncorrected_energy_over_this_in_hse06_ev": 0.68, "unpaired_electrons": 1}, {"uncorrected_energy_over_this_in_hse06_ev": 0.85, "unpaired_electrons": 1, "carriers": "on or beside the defect"}], "unpaired_electrons_tried_in_either_method": [1], "starts": {"HSE06": 4, "r²SCAN": 9}, "largest_force_ev_per_angstrom": 0.028, "relaxed_positions_of_atoms_that_moved_over_0.15_angstrom": {"O21": [6.81, 5.0, 8.0], "O33": [5.78, 3.57, 5.58], "O36": [9.85, 6.1, 6.08], "O53": [8.27, 4.32, 5.0], "O63": [6.5, 2.6, 3.22], "Sc86": [4.18, 2.88, 4.68], "Y105": [7.77, 6.52, 6.75]}}, {"charge": "0", "unpaired_electrons": 0, "lowest_of_the_charges_tried_at_fermi_levels": "above 0.97 eV and below 4.76 eV", "formation_energy_in_r2scan_ev": 0.21, "bonds_of_the_added_Y": "O at 2.19, O at 2.19, O at 2.22, O at 2.25, O at 2.31, O at 2.38, O at 2.79 Å", "unpaired_electrons_tried_in_either_method": [0], "starts": {"HSE06": 1, "r²SCAN": 9}, "largest_force_ev_per_angstrom": 0.014, "relaxed_positions_of_atoms_that_moved_over_0.15_angstrom": {"O21": [6.84, 5.08, 8.09], "O36": [9.89, 6.09, 6.11], "O41": [2.98, 4.18, 5.36], "O53": [8.25, 4.35, 5.05], "Y105": [7.8, 6.52, 6.74]}}, {"charge": "−1", "unpaired_electrons": 1, "carriers": "some trapped elsewhere in the film", "lowest_of_the_charges_tried_at_fermi_levels": "above 4.76 eV", "formation_energy_in_r2scan_ev": 4.02, "correction_included_in_hse06_ev": 0.02, "bonds_of_the_added_Y": "O at 2.17, O at 2.20, O at 2.22, O at 2.27, O at 2.32, O at 2.34, O at 2.87 Å", "atoms_with_most_spin": [{"atom": "Sc84", "spin": 0.29, "from_the_added_atom_angstrom": 3.4, "bonds": "O at 2.09, O at 2.13, O at 2.17, O at 2.20, O at 2.20, O at 2.29 Å"}, {"atom": "Sc97", "spin": 0.19, "from_the_added_atom_angstrom": 6.5, "bonds": "O at 2.10, O at 2.13, O at 2.18, O at 2.22, O at 2.24, O at 2.25 Å"}, {"atom": "Sc96", "spin": 0.18, "from_the_added_atom_angstrom": 5.5, "bonds": "O at 2.08, O at 2.12, O at 2.13, O at 2.13, O at 2.16, O at 2.18 Å"}], "other_minima": [{"uncorrected_energy_over_this_in_hse06_ev": 0.12, "unpaired_electrons": 1}], "unpaired_electrons_tried_in_either_method": [1], "starts": {"HSE06": 3, "r²SCAN": 8}, "largest_force_ev_per_angstrom": 0.026, "relaxed_positions_of_atoms_that_moved_over_0.15_angstrom": {"O2": [5.8, 6.38, 5.4], "O8": [7.78, 6.27, 3.29], "O19": [7.11, 4.07, 0.34], "O21": [6.81, 5.07, 8.03], "O36": [9.81, 6.1, 6.05], "O42": [4.47, 4.36, 3.12], "O53": [8.28, 4.3, 4.97], "Sc96": [8.13, 5.6, 1.3], "Y105": [7.74, 6.52, 6.7]}}]}